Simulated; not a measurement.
{"formula": "Ba2LaTeO6", "space_group": "C2/m", "property": "magnetic moments under pressure", "method": {"name": "r²SCAN, from cells of slightly less and more volume with the shape and atoms relaxed, at 0 K", "program": "dft", "known_error": "In our tests of r²SCAN on three strongly magnetic metals, the net moment's fall with pressure was within 12% of the measured one in two of them, but three times too small in YFe₂, and in 29 crystals whose d ln m/d ln V was 1 or more, another meta-GGA found no magnetic order in half, and typically differed by a factor of two in the rest."}, "notes": ["The values leave out spin–orbit coupling.", "The remaining notes are on the crystal's structure and ground state.", "Without a U, r²SCAN can turn an insulating oxide or halide with moments into a metal.", "r²SCAN can give a metal moments that are too large, or that the real one lacks, and can choose the wrong order."], "caution": "Some of these results are doubtful; see the notes after them.", "structure": {"cell": {"a": 10.652, "b": 6.162, "c": 6.232, "beta": 125.16}, "sites": [["Ba", "4i", 0.2478, 0, 0.7404], ["La", "2a", 0, 0, 0], ["Te", "2d", 0, 0.5, 0.5], ["O", "4i", 0.2687, 0, 0.1954], ["O", "8j", 0.0405, 0.2645, 0.31]], "relaxed_in": "r²SCAN", "starting_structure": "a calculated one from the Alexandria database"}, "values": {"log_moment_slope_with_log_volume": 9.84, "hydrostatic_bulk_modulus_GPa": 115}, "ground_state": {"method": "r²SCAN", "program": "dft", "energy_above_hull_meV_per_atom": 136, "magnetic_order": "ferromagnetic", "kind_of_order_is_decided_in_this_method": false}, "notes_on_the_results": {"notes": ["With 2% less and more volume (steps of 0.02 in ln V), and the shape and atoms relaxed, in the same magnetic order, the pressure changes by +2.41 and −2.20 GPa, which is a bulk modulus of 115 GPa. Each 1% of volume changes a by 0.33%, b by 0.37% and c by 0.26%, and the angles too.", "The integral of the spin density's size, which is 0.06 μB per atom, changes by −17.72% when squeezed and by +21.65% when stretched, so d ln m/d ln V is 9.84. The net moment changes by −0.095 and +0.115 μB per formula unit.", "Its elastic constants didn't settle whether the structure is mechanically stable, and these results are for it with its symmetry kept.", "The remaining notes are on the crystal's structure and ground state.", "The magnetic order is undecided, since no order with opposed spins was tried.", "By the formula's charges, its Te has a partly filled s shell, so in the real crystal those ions may split into two valences, and have no moments. In our tests the lowest forms of BaBiO₃, SrBiO₃ and BiO₂ had two Bi sites and no moments."]}, "run_times": {"this_property": ["r²SCAN relaxation in a fixed cell, 7 runs (10 atoms, 8×8×8 k-mesh, spin-polarised): from 33 s (2 steps) to 70 s (3 steps) on 16 vCPUs (Intel Xeon), summing to 6.3 min."]}}